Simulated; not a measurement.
{"formula": "Sr2Zn3In4Al", "space_group": "P-4m2", "property": "plasma frequency and Fermi velocity", "method": {"name": "r²SCAN", "program": "The DFT code and BoltzTraP2 26.3.1", "known_error": "In our tests on 28 metals, its plasma frequencies missed the measured ones by 13% in the median and were mostly too high, most of all in the magnets Fe and FeSn, at 1.7 and 2.6 times the measured."}, "notes": ["BoltzTraP2 interpolated the bands from 576 irreducible k-points. The sums over the Fermi surface are at 300 K, without spin–orbit coupling. The plasma frequency is Drude's, unscreened. All electrons are taken to have one mean free path λ, which isn't calculated. Correlations that make electrons heavier are left out."], "values": {"plasma_frequency_eV": 5.06, "rms_fermi_velocity_1e5_m_per_s": 8.53, "resistivity_times_mean_free_path_1e-16_ohm_m2": 17.3, "lowest_plasma_frequency_eV": 3.78, "highest_plasma_frequency_eV": 5.59, "resistivity_times_mean_free_path_along_best_axis_1e-16_ohm_m2": 14.8, "resistivity_times_mean_free_path_along_worst_axis_1e-16_ohm_m2": 26.1}, "structure": {"cell": {"a": 4.507, "c": 11.812}, "sites": [["Sr", "2g", 0, 0.5, 0.2498], ["Zn", "1a", 0, 0, 0], ["Zn", "2g", 0, 0.5, 0.6395], ["In", "1c", 0.5, 0.5, 0.5], ["In", "1d", 0, 0, 0.5], ["In", "2g", 0, 0.5, 0.8636], ["Al", "1b", 0.5, 0.5, 0]], "relaxed_in": "r²SCAN", "starting_structure": "a calculated one from the Alexandria database"}, "ground_state": {"method": "r²SCAN", "program": "dft", "energy_above_hull_meV_per_atom": 35, "magnetic_order": "none"}, "notes_on_the_results": {"notes": ["The plasma frequency is 5.59 eV in the ab plane and 3.78 along c, with a root mean square of 5.06. On their own k-mesh, these sums have 0.32 states per eV and atom at the Fermi level.", "The resistivity times λ is 14.8 × 10⁻¹⁶ Ω m² in the ab plane and 26.1 along c, with a harmonic mean of 17.3."]}, "run_times": {"this_property": ["r²SCAN single point with band energies (10 atoms, 196 k-points, bands at 42 k-points): 26 s on 4 vCPUs (AMD EPYC).", "r²SCAN single point with band energies, 6 runs (10 atoms, 196 k-points): from 15 s (bands at 225 k-points) to 33 s (bands at 320 k-points) on 16 vCPUs, summing to 2.6 min.", "BoltzTraP2, band interpolation and Boltzmann transport, 4 runs (10 atoms, 6 bands): from 10 s (42 irreducible k-points) to 11 s (576 irreducible k-points) on 4 vCPUs (AMD EPYC), summing to 43 s.", "Together these used 46 vCPU-minutes."]}}